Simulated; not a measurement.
{"property": "adsorption energy", "adsorbate": "AlMe3", "adsorbate_name": "trimethylaluminium", "adsorbate_formula": "C3H9Al", "surface": "TiN(111), with a full layer of NH in the places of the next N", "series": ["Adsorption of the methylaluminium chlorides on TiN(111), with a full layer of NH in the places of the next N, changing the number of Cl", "Adsorption of compounds of Al on TiN(111), with a full layer of NH in the places of the next N, changing the ligands", "Adsorption of the compounds MMe3 on TiN(111), with a full layer of NH in the places of the next N, changing the central atom M", "Adsorption of AlMe3 on NHx-ended nitrides, changing the nitride", "Adsorption of AlMe3 on TiN(111), changing how the surface is ended"], "definition": "The energy of the slab with one adsorbate, less those of the relaxed clean slab and the free adsorbate, so that a negative one means binding. It has no zero-point, thermal or spin–orbit term.", "method": "Plane-wave PAW DFT, with a dipole correction and Gaussian smearing of 0.2 eV, extrapolated to none. r²SCAN+rVV10 relaxed the slabs at a cutoff of 570 eV with a shifted 2×2 mesh, and their energies are single points with a shifted 3×3 mesh. rev-vdW-DF2 and vdW-DF2 each relaxed the lowest structure and its references again, with no search of its own (so a looser form may be lower in it) and with the slab scaled to its own lattice, at 510 eV (570 for vdW-DF2). The free adsorbate is in a box, at Γ with 0.01 eV of smearing, relaxed from a conformer that the learned potential OrbMol chose. The DFT code's cutoffs are the middle of a smooth edge, and its single points have its search for lower electronic states. The slab's runs have no spin.", "slab": "The slab was cut from the bulk crystal, with 7 atomic layers, of which 4 are Ti. The lowest 3 are held at the bulk's places. A held layer of O covers its back. Its cell has 48 Ti, 48 N, 12 H and 12 O, and one adsorbate on one side, which is 1.08 per nm².", "search": "The learned potential PET-MAD with D3 and another learned potential proposed poses from 240 starts and 72 further moves. DFT took a few steps in 10 trials, and went on to relax 4. The search was for the whole molecule, and didn't look for its reactions, whose products may lie much lower. Starts were put in contact, so a barrier may lie between the gas and a structure here.", "known_errors": "This sort of face wasn't checked against measurements. On others r²SCAN+rVV10 mostly bound small adsorbates too strongly, with mean errors of 23% for atoms, radicals and CO on bare metals, 31% for other molecules there and 41% on bare conducting compounds. Against the RPA on its own structures, on Cu, Ru, Mo and TiN, r²SCAN+rVV10 bound molecules more strongly by 0.42 eV on average (44%, in 38 cases), and atoms and radicals by 0.45 eV (12%, in 17). rev-vdW-DF2 did so by 21% and 13%. In 70 random cases, two searches that were at least as thorough as this one differed by over 0.05 eV in five (by up to 1.2 eV, or about 50%), and in a sixth only one of them found a minimum with the molecule whole. So a lower structure is missed in a few per cent or more. In 25 cases, 1.3 to 2 times the area moved the energy by 0.02 eV on average (1%), and 0.19 at most. On ten metallic faces two more held layers moved CO's and O's energies by 0.06 eV on average (2%), and by 0.13 at most.", "notes": ["The full, ordered layer is an idealised ending.", "The energies count from a single molecule, but its vapour can be largely dimers or larger clusters, from which it would bind less strongly."], "adsorption_energy_eV": {"r²SCAN+rVV10": -1.0, "rev-vdW-DF2": -0.8, "vdW-DF2": -0.47}, "agreement": "The 3 functionals agree on the sign. They span 0.53 eV, or 53% of r²SCAN+rVV10's value.", "the_same_from_half_of_Al2Me6_eV": {"r²SCAN+rVV10": -0.44, "rev-vdW-DF2": -0.36, "vdW-DF2": -0.26}, "log10_of_the_desorption_rate_per_s": {"about": "Only an estimate, which takes the binding energy for the barrier. Its prefactor of 1e16 per second is assumed, and could be off by two or three powers of ten. Each 0.1 eV of error in the energy is about another, and r²SCAN+rVV10 mostly binds too strongly, so the true rate is probably higher, and may lie outside the range. A reaction may come first.", "150 °C": {"r²SCAN+rVV10": 4, "range_over_the_functionals": [4, 10]}, "300 °C": {"r²SCAN+rVV10": 7, "range_over_the_functionals": [7, 12]}}, "in_r²SCAN+rVV10": {"geometry": {"about": "A bond here is a distance within 0.4 Å of the sum of two covalent radii, or 0.3 Å with H.", "binding": "Its Al is bonded to 1 N of the surface. Within the slab 1 Ti–H bond formed.", "bonds_to_the_surface": {"adsorbate Al (which had bonds to 3 C) to surface N (which had bonds to 1 H and 3 Ti)": {"ang": [2.04], "bond_index_ICOBI": [0.48]}}, "height_of_its_lowest_Al_over_the_outermost_N_ang": 2.18, "its_most_changed_bonds_free_and_adsorbed_ang": {"Al–C": [[1.953, 2.005], [1.953, 1.999], [1.953, 1.997]]}, "angles_free_and_adsorbed_deg": {"at its bonded Al": [[120.0, 120.0, 120.0], [106.5, 108.0, 108.8]]}, "largest_move_in_the_slab_but_for_H_ang": {"N": 0.2}, "shortest_distance_to_its_periodic_images_ang": 5.16}, "parts_of_the_energy_eV": {"straining_the_slab": 0.78, "straining_the_adsorbate": 0.8, "between_its_periodic_images_without_the_slab": 0.0, "joining_the_two_in_those_shapes": -2.58}, "rVV10's_term_within_the_whole_eV": -0.43, "bader_charges_e": {"net_on_the_adsorbate's_atoms": 0.03, "at_its_closest_bonds_before_and_after": {"adsorbate Al (which had bonds to 3 C)": [2.35, 2.41], "surface N (which had bonds to 1 H and 3 Ti)": [-1.45, -1.7]}}, "dipole_of_the_free_adsorbate_debye": 0.0, "work_function_clean_and_covered_eV": [2.49, 4.06], "other_relaxed_structures": [{"binding": "Its Al is bonded to 1 N of the surface. Within the slab 1 Ti–H bond formed.", "closest_bonds": ["adsorbate Al (which had bonds to 3 C) to surface N (which had bonds to 1 H and 3 Ti), 2.05 Å"], "energy_from_the_same_zero_eV": -0.94}], "structure": {"about": "In Å, from the slab's nearest atom, with z along the outward normal.", "cell_ang": [[10.347, 0.0, 0.0], [-5.174, 8.961, 0.0], [0.0, 0.0, 31.0]], "adsorbate": ["Al -0.36 2.68 1.21", "C 1.29 3.54 1.96", "H 2.24 3.08 1.68", "H 1.23 3.46 3.05", "H 1.38 4.62 1.75", "C -1.95 3.67 1.93", "H -1.94 4.76 1.81", "H -1.89 3.51 3.01", "H -2.94 3.31 1.64", "C -0.49 0.82 1.91", "H -1.32 0.19 1.57", "H 0.42 0.21 1.86", "H -0.67 0.96 2.99"], "nearest_atoms_of_the_slab": ["H 0.00 0.00 0.00", "H -2.52 4.41 0.01", "N 0.03 2.88 -0.78", "H 0.89 3.31 -0.38", "H 2.65 4.48 0.03", "H -2.57 1.41 0.04", "H 2.60 1.44 0.04", "H 0.04 5.86 0.03", "H -2.53 -1.55 0.04", "H -5.15 2.95 0.04", "N -2.56 4.45 -1.01", "N 0.04 -0.07 -1.01", "N 2.61 4.43 -0.98", "N -2.55 1.45 -0.98", "N 2.62 1.45 -0.97", "H -2.56 7.41 0.03", "N -2.55 -1.54 -0.98", "N 0.03 5.93 -0.98", "N -5.14 2.94 -0.98", "Ti -1.66 2.95 -2.00", "Ti -1.69 -0.05 -2.06", "Ti 0.90 1.42 -2.05", "H 0.03 -3.04 0.03", "Ti 0.90 4.48 -2.11"]}}, "as_the_other_functionals_relaxed_it": {"rev-vdW-DF2": {"lattice_longer_by_percent": 0.1, "bond_from_its_Al_to_N_ang": 2.07}, "vdW-DF2": {"lattice_longer_by_percent": 2.5, "bond_from_its_Al_to_N_ang": 2.17}}, "orbital_levels_from_the_vacuum_eV": {"about": "An empty level within 1.2 eV of the vacuum is left out.", "r²SCAN+rVV10": {"free_adsorbate": {"highest_filled": -6.51}}}, "runs_below": "They are those on the slab with its adsorbate, and any that ran out of memory. The references' had like inputs, and are left out with their warnings. The first steps were stopped after six on purpose, which the DFT code can call a failure.", "run_times": ["relaxations with a learned potential, and not DFT, 2 runs (133 atoms): 5 to 35 s each on one shared H100.", "anneals by molecular dynamics, and relaxations with a learned potential, and not DFT (133 atoms): 28 s on one shared H100.", "search for poses with the learned potential PET-MAD-S 1.6.0 and D3 (133 atoms): 1,536 s on 16 vCPUs (AMD EPYC).", "r²SCAN+rVV10 first steps from several poses in the DFT code, 3 runs (133 atoms): 417 to 892 s each on 8 vCPUs (AMD EPYC).", "r²SCAN+rVV10 relaxation, 4 runs (133 atoms): 78 to 657 s each on 8 vCPUs (AMD EPYC).", "run in the DFT code that needed more memory, 3 runs: 50 to 462 s each on 8 vCPUs (AMD EPYC).", "r²SCAN+rVV10 single point (133 atoms): 348 s on 16 vCPUs (AMD EPYC).", "r²SCAN+rVV10 single point (133 atoms): 391 s on 8 vCPUs (AMD EPYC).", "rev-vdW-DF2 relaxation (133 atoms): 144 s on 8 vCPUs (AMD EPYC).", "rev-vdW-DF2 single point (133 atoms): 92 s on 8 vCPUs (AMD EPYC).", "vdW-DF2 relaxation (133 atoms): 369 s on 8 vCPUs (AMD EPYC).", "vdW-DF2 single point (133 atoms): 80 s on 16 vCPUs (AMD EPYC)."]}